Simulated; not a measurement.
{"material": "amorphous Ge₃₃Se₆₇", "nominal_atomic_percent": {"Ge": 33.0, "Se": 67.0}, "how_its_cells_were_made": "A learned potential (a NEP) cooled 6 melts of about 100 atoms (starting temperature 1200 K) at 0.7 K/ps, under 0.3 GPa, and another, PET-MAD, annealed them. VASP, in r²SCAN+rVV10 without spin, then relaxed each glass's atoms and volume at 0 K. The melts were cooled under a load, which was chosen to bring six trial glasses near their measured densities. So fast a quench leaves more disorder than a real glass has, and the composition may really crystallise or unmix.", "cell": "Number 3 of 6. One cell's values scatter about the glass's.", "atoms_in_the_cell": {"Ge": 33, "Se": 67}, "structure": {"method": "A learned potential's quench, last relaxed in r²SCAN+rVV10 by our DFT code.", "cubic_cell_side_angstrom": 14.566, "positions_angstrom": {"Ge": [[0.34, 2.47, 14.53], [0.21, 1.84, 5.2], [3.03, 11.6, 2.37], [11.36, 2.05, 0.0], [3.11, 7.51, 8.52], [14.15, 2.58, 10.56], [8.69, 12.38, 3.76], [10.59, 5.98, 14.11], [13.68, 7.86, 4.7], [9.03, 4.71, 7.28], [12.11, 2.59, 7.77], [11.69, 8.38, 12.47], [7.53, 11.41, 10.36], [1.65, 13.71, 4.93], [5.51, 9.97, 7.83], [1.81, 7.99, 3.21], [1.88, 10.96, 7.43], [6.8, 8.62, 12.51], [1.19, 11.26, 11.09], [7.35, 9.0, 4.44], [2.78, 4.38, 9.45], [10.59, 11.25, 10.63], [7.62, 1.52, 13.5], [2.13, 11.57, 14.0], [5.73, 1.87, 10.8], [1.73, 4.13, 2.88], [10.37, 6.53, 5.18], [7.49, 7.25, 1.08], [5.51, 3.77, 7.42], [2.52, 2.38, 12.46], [13.88, 10.14, 9.96], [11.12, 10.3, 4.81], [8.92, 1.24, 1.84]], "Se": [[6.1, 2.75, 5.34], [12.41, 5.91, 4.21], [2.14, 9.65, 12.59], [14.26, 8.95, 2.69], [7.09, 5.16, 8.53], [5.15, 4.13, 3.68], [8.79, 4.81, 4.9], [8.0, 2.46, 11.39], [13.11, 4.75, 8.07], [12.11, 11.39, 2.95], [2.29, 1.13, 14.54], [1.15, 13.13, 12.54], [13.26, 0.86, 13.87], [13.03, 8.02, 10.55], [9.73, 8.55, 3.78], [1.31, 7.41, 5.47], [9.62, 0.24, 14.26], [12.78, 0.92, 9.26], [4.69, 7.74, 13.53], [3.66, 2.76, 2.43], [2.2, 6.47, 10.49], [11.45, 10.71, 12.8], [11.13, 3.86, 13.09], [0.95, 4.13, 5.1], [9.07, 9.61, 9.86], [11.01, 2.23, 2.36], [12.51, 7.36, 14.45], [5.42, 14.15, 11.39], [2.39, 12.31, 9.29], [2.57, 6.15, 1.94], [7.04, 8.47, 6.69], [10.01, 11.61, 1.92], [9.76, 11.93, 5.84], [0.56, 3.5, 8.41], [0.66, 9.09, 8.28], [9.33, 5.74, 1.51], [7.74, 0.0, 3.47], [3.69, 5.23, 7.18], [1.73, 1.2, 10.62], [9.76, 2.66, 8.14], [10.43, 6.64, 7.54], [5.86, 14.54, 13.66], [6.44, 12.08, 8.34], [14.18, 3.48, 1.93], [12.33, 11.72, 9.08], [9.77, 7.01, 12.14], [0.35, 0.35, 3.34], [0.86, 11.8, 1.45], [3.69, 9.33, 2.76], [12.6, 9.28, 6.31], [6.67, 11.14, 3.65], [7.28, 2.71, 0.95], [6.13, 11.04, 12.18], [3.75, 13.23, 3.93], [5.25, 1.66, 8.51], [1.77, 0.75, 6.65], [0.46, 11.79, 5.69], [12.44, 1.74, 5.58], [7.91, 9.32, 0.19], [6.05, 5.97, 14.27], [4.64, 3.42, 12.23], [4.28, 11.92, 0.37], [1.09, 4.19, 13.09], [3.78, 10.23, 6.23], [9.17, 13.13, 10.74], [6.41, 7.23, 3.23], [4.98, 8.65, 9.67]]}}, "density": {"method": "The volume that VASP's r²SCAN+rVV10 gave after the learned potential's quench.", "known_error": "It was about 4% under the measured density in 32 chalcogenide glasses and films.", "g_per_cm3": 4.13}, "thermal_conductivity": {"method": "Calculated by the harmonic theory of Allen and Feldman, in r²SCAN+rVV10 without spin, by our plane-wave PAW DFT code. That relaxed the cell's atoms again at its volume, to 0.003 eV/Å, and found its force constants by perturbation theory, at 300 eV and Γ. They were interpolated to 4×4×4 wavevectors, with the long-ranged forces of the Born charges. A mode's diffusivity sums its couplings to the others by the heat flux, and we gave that sum's delta function a Gaussian's standard deviation of 0.41 meV, which is four spacings of the lower half of the modes. The modes have Bose–Einstein statistics, and the structure is frozen at every temperature. Anharmonicity, the long free paths of sound waves, any electrons' heat and a film's interfaces are left out.", "known_error": "It usually reads low, and it failed its check on changes. For about 35 chalcogenide glasses and films at room temperature, it gave a median of about 0.75 of the measured value, and 0.6 to 1.15 for eight in ten. Most bulk selenides read about 0.7, as did Ge₂Sb₂Te₅, the best-measured film, while one laboratory's films and two Te-rich glasses mostly read high. It followed the changes among bulk Ge–Ga–Se glasses, but among like tellurides it did worse than assuming none. Other temperatures are unchecked, and many such glasses soften or crystallise below 600 K.", "at_300_k_w_per_m_k": 0.155, "along_x_y_and_z_at_300_k_w_per_m_k": [0.172, 0.142, 0.15], "by_temperature_w_per_m_k": {"100 K": 0.134, "150 K": 0.145, "200 K": 0.15, "250 K": 0.153, "300 K": 0.155, "400 K": 0.156, "500 K": 0.157, "600 K": 0.158}}, "dielectric_response": {"method": "Perturbation theory in r²SCAN+rVV10 by our DFT code, on one shifted k-point, with the ions' part from the harmonic modes at Γ. One soft mode can dominate that part in a cell.", "known_error": "These weren't checked against measurements, and defect levels in a quenched cell's gap can inflate them. In 99 chalcogenide cells the electronic constant was a median 6% above that of a method in VASP, and the static one 9%.", "electronic_dielectric_constant": 6.51, "static_dielectric_constant": 8.93, "mean_born_charges_e": {"Ge": 2.31, "Se": -1.14}}, "run_times": ["r²SCAN+rVV10 relaxation, perturbation theory with a field and Allen–Feldman sums in our DFT code (100 atoms): 1,077 s on 16 vCPUs (AMD EPYC)."]}